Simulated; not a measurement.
{"property": "XPS core-level shifts at a defect", "host": "bulk 2H-WS₂", "formula": "WS2", "space_group": "P6_3/mmc", "defect": "Nb on a site of W next to a vacancy of W", "symbol": "Nb_W–v_W(-1)", "charge": -1, "series": ["Core-level shifts of Nb in bulk 2H-WS₂", "Core-level shifts of the host's atoms around a guest on a site of W next to a vacancy of W in bulk 2H-WS₂"], "method": "Every value is calculated by DFT, and not measured, in the plane-wave PAW program VASP 6.6.1. The cell has 120 sites, on the measured lattice (Schutte et al., Journal of Solid State Chemistry, 1987, doi:10.1016/0022-4596(87)90057-0), with one mean-value k-point, a cutoff of 320 eV and the PAW files Nb_sv, S_GW and W_sv. The start is the lowest state of this charge in an earlier search of many sites, shapes and spins, in r²SCAN and HSE06. Its relaxation is in the meta-GGA r²SCAN, as a closed shell. That state's bonds, charges and core levels are used to choose at most three atoms, within 5.5 Å of the defect. On that structure, r²SCAN, the screened hybrid HSE06 and the GGA PBEsol give each one's binding energy as the difference of two total energies (ΔSCF), without and with a whole core hole. Its electron leaves the cell, the valence electrons relax, and the atoms and the other core electrons are held. The hole has no spin, and there is no spin–orbit coupling. Such an energy holds a constant of the PAW file, so only its shift is given, from a reference in the same supercell. Our own code aligns each cell with the perfect one by its far atoms' core levels, and takes out the potential of a charged defect's images, as Kumagai and Oba's point charges (Phys. Rev. B 89, 195205) in the crystal's calculated static permittivity. Bader charges are from critic2, with the smooth valence density summed in the whole density's basins, so they can differ from all-electron ones. The warm-ups start from neutral atoms' density, which in a charged cell draws a harmless warning from VASP's mixer (BRMIX).", "definitions": "A positive shift is to a higher binding energy. It's that between two peaks of one sample, with one Fermi level, in the limit of few defects. A defect that moves the Fermi level also moves all the peaks together, which isn't counted. A charged defect's own potential is counted, with no screening by free carriers or by a nearby defect of the other sign. The initial-state part is from the Kohn–Sham core level in the ground state, and the screening part is the rest, which is negative where the electrons screen the hole better than at the reference. The final state is the one that an SCF with a closed shell reached, and there are no satellites, widths or intensities. Few atoms lie beside a dilute defect, so a shift doesn't show that its peak could be seen. A small v is a vacancy.", "lab_check": "This method missed its lab check, whose mark was a mean miss of 25%. On 36 shifts of a host's atom with one or two known bonds changed, r²SCAN's mean miss was 0.63 eV, or 56% of the measured shifts' mean size (59% in HSE06 and 52% in PBEsol). Of the 34 that were measured at 0.3 eV or more, it gave 33 the right sign and 1 almost no shift, but it gave the smaller shift of Si–H in silicon the wrong sign. All are lines of O, C, Si, Ge or As, so no metal's line was checked, and none was measured at a lone defect in a bulk crystal. They are of the same bond at a surface, at an interface or in a film, where its strain, screening and charge differ. Our shift was too large in 13 of the 14 where our defect was charged (mostly O–H), and too small in 15 of the 22 where it was neutral. On 6 shifts between two forms of a guest, mostly in heavily doped or implanted samples, r²SCAN's mean miss was 2.55 eV (89%), with every sign right. Most of that miss is from two shifts in SiO₂ between forms of opposite charge, which it made about 2.5 times too large.", "known_error": "In our tests in r²SCAN, a cell about twice as large moved 35 shifts at 16 charged defects by a mean 0.02 eV (1.5% of their mean size) and at most 0.08, and 12 shifts at 6 neutral ones by a mean 0.04 eV (6%) and at most 0.15, at a deep defect in silicon. A cutoff of 600 eV with harder PAW files for the light elements moved 20 shifts by a mean 0.01 eV (0.7%). Like atoms' core levels in the perfect cells differ by up to 0.04 eV, and mostly by under 0.01, so a shift of under 0.1 eV means little. Searching 61 defects again, with three times the random moves, found a lower state at 7 of their 183 stable charges (4%).", "notes": ["In our tests on a few gas molecules, the frozen core of this PAW file for S made S 2p shifts about 6% larger than all-electron ΔSCF's in PySCF."], "lines": [{"line": "Nb 3d", "atom": "Nb1", "which": "the defect's own Nb", "neighbours_in_r²SCAN": "6 S at 2.40 to 2.47 Å and 1 W at 3.04 Å", "Bader_charge_in_r²SCAN_e": 1.69, "against": "the line of Nb_W(-1) in the same crystal", "note": "With the hole the lowest empty level lies only 0.18 eV in PBEsol above the highest filled one, at this k-point. So some charge may have fallen towards that hole, or another final state may lie close by, and this shift is less sure.", "shift_eV": {"r²SCAN": 0.37, "HSE06": 0.41, "PBEsol": 0.33}, "agreement_between_methods": "The three methods agree on the sign. They span 0.08 eV, or 22% of their mean size.", "parts_in_r²SCAN_eV": {"initial_state": 0.37, "screening": 0.0}, "alignment_and_images_included_in_r²SCAN_eV": -0.13, "reference_sites_in_r²SCAN": [{"neighbours": "6 S at 2.44 Å", "Bader_charge_e": 1.6}]}, {"line": "S 2p", "atom": "S2", "which": "the S whose bonds the defect changes most, or one of several such, which is on or near a site of its own, 2.4 Å from the nearest part of the defect", "neighbours_in_r²SCAN": "1 W at 2.36 Å and 1 Nb at 2.40 Å", "Bader_charge_in_r²SCAN_e": -0.66, "against": "the line of S in the perfect crystal", "note": "With the hole the lowest empty level lies only 0.18 eV in PBEsol above the highest filled one, at this k-point. So some charge may have fallen towards that hole, or another final state may lie close by, and this shift is less sure.", "shift_eV": {"r²SCAN": -1.85, "HSE06": -1.92, "PBEsol": -1.77}, "agreement_between_methods": "The three methods agree on the sign. They span 0.15 eV, or 8% of their mean size.", "parts_in_r²SCAN_eV": {"initial_state": -1.44, "screening": -0.41}, "alignment_and_images_included_in_r²SCAN_eV": -0.42, "reference_sites_in_r²SCAN": [{"neighbours": "3 W at 2.40 Å", "Bader_charge_e": -0.68}]}, {"line": "W 4f", "atom": "W17", "which": "of the W at and around the defect, the one with the largest initial-state shift, which is on or near a site of its own, 3.2 Å from the nearest part of the defect", "neighbours_in_r²SCAN": "6 S at 2.39 to 2.40 Å", "Bader_charge_in_r²SCAN_e": 1.34, "against": "the line of W in the perfect crystal", "shift_eV": {"r²SCAN": -0.45, "HSE06": -0.46, "PBEsol": -0.44}, "agreement_between_methods": "The three methods agree on the sign. They span 0.02 eV, or 4% of their mean size.", "parts_in_r²SCAN_eV": {"initial_state": -0.43, "screening": -0.02}, "alignment_and_images_included_in_r²SCAN_eV": -0.37, "reference_sites_in_r²SCAN": [{"neighbours": "6 S at 2.40 Å", "Bader_charge_e": 1.36}]}], "structure_in_r²SCAN": {"shape": "One Nb lies on a 6-fold site of W, with 6 S at 2.40 to 2.47 Å and 1 W at 3.04 Å. A 6-fold site of W is empty, 3.11 Å from the Nb.", "largest_force_eV_per_Å": 0.03, "triplet_above_the_closed_shell_at_this_structure_and_k_point_eV": 0.34, "nearest_and_most_shifted_atoms": {"columns": "atom, x, y and z (Å from the defect's middle), Bader charge (e), and initial-state shift (eV; Nb 3d, S 2p and W 4f) from its own site in the perfect crystal, or for one of the defect's own atoms from its reference", "rows": ["Nb1 -0.800 1.334 -0.003 +1.69 +0.37", "S2 -0.838 -0.451 -1.612 -0.66 -1.44", "S3 -0.830 -0.457 1.605 -0.67 -1.42", "S4 0.799 -3.201 -1.553 -0.61 -1.10", "S5 2.415 -0.373 1.556 -0.61 -1.14", "S6 2.415 -0.373 -1.551 -0.62 -1.14", "S7 -2.386 2.321 -1.576 -0.73 -0.66", "S8 -2.383 2.317 1.577 -0.73 -0.67", "S9 0.801 -3.213 1.572 -0.61 -1.13", "S10 0.861 2.292 -1.557 -0.73 -0.58", "S11 0.860 2.290 1.557 -0.73 -0.58", "W12 -2.348 -1.286 0.002 +1.43 -0.25", "W13 2.318 -4.096 0.005 +1.46 -0.12", "W14 -3.952 1.400 0.001 +1.34 -0.41", "W15 3.952 -1.263 0.006 +1.47 -0.10", "W16 -0.728 -4.105 0.005 +1.46 -0.11", "W17 -2.350 4.127 0.002 +1.34 -0.43"]}, "references": {"Nb_W(-1)": "One Nb lies on a 6-fold site of W, with 6 S at 2.44 Å."}, "primitive_cell_Å": ["3.1530 0.0000 0.0000", "-1.5765 2.7306 0.0000", "0.0000 0.0000 12.3230"], "supercell_matrix": [[0, -4, 0], [1, 0, 1], [-5, -3, 0]], "nearest_image_Å": 12.6}, "run_times": ["r²SCAN relaxation in VASP, with core levels and a triplet's single point, 2 runs (119 to 120 atoms): 601 to 622 s each on 16 vCPUs (AMD EPYC).", "r²SCAN relaxation of the perfect cell in VASP, with core levels (120 atoms): 368 s on 16 vCPUs (AMD EPYC).", "r²SCAN single point in VASP, and its Bader charges in critic2, 3 runs (119 to 120 atoms): 146 to 182 s each on 16 vCPUs (AMD EPYC, Intel Xeon).", "r²SCAN single points without a core hole and with each, in VASP, from a semilocal warm-up, 4 runs (119 to 120 atoms): 343 to 976 s each on 16 vCPUs (AMD EPYC, Intel Xeon).", "HSE06 single point without a core hole, in VASP, from a semilocal warm-up, 3 runs (119 to 120 atoms): 841 to 1,033 s each on 16 vCPUs (AMD EPYC).", "HSE06 single point with a core hole, in VASP, from a semilocal warm-up, 6 runs (119 to 120 atoms): 860 to 1,102 s each on 16 vCPUs (AMD EPYC, Intel Xeon).", "PBEsol single points without a core hole and with each, in VASP, from a semilocal warm-up, 4 runs (119 to 120 atoms): 160 to 423 s each on 16 vCPUs (AMD EPYC, Intel Xeon).", "PBEsol single point without a core hole, in VASP, from a semilocal warm-up (120 atoms): 90 s on 16 vCPUs (Intel Xeon)."]}